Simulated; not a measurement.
{"formula": "MgZr3Rh4", "space_group": "R-3m", "property": "electric field gradients and quadrupole couplings", "method": {"name": "r²SCAN", "program": "dft", "known_error": "In our tests on 74 crystals, 83 quadrupole couplings of various elements lay typically 10% from the measured ones, and within 25% four times in five, though small ones can be far off."}, "notes": ["The gradients are for atoms at rest. Vzz is the tensor's principal value of largest size. A coupling is the size of eQVzz/h, for the isotope's tabulated quadrupole moment Q (Stone, IAEA, INDC(NDS)-0833, 2021). A site's number counts its element's sites in the structure's order."], "caution": "Some of these results are doubtful; see the notes after them.", "values": {"sites": {"Mg": {"Vzz_1e21_V_per_m2": 0.2, "asymmetry": 0.0, "Vzz_axis": "along c (towards a neighbouring Rh)", "isotope": "25Mg", "quadrupole_coupling_size_MHz": 0.971, "highest_NQR_line_MHz": 0.291}, "Zr1": {"Vzz_1e21_V_per_m2": -0.45, "asymmetry": 0.0, "isotope": "91Zr", "quadrupole_coupling_size_MHz": 1.92, "highest_NQR_line_MHz": 0.577}, "Zr2": {"Vzz_1e21_V_per_m2": 0.3, "asymmetry": 0.0, "isotope": "91Zr", "quadrupole_coupling_size_MHz": 1.29, "highest_NQR_line_MHz": 0.387}, "Rh1": {"Vzz_1e21_V_per_m2": -1.65, "asymmetry": 0.0}, "Rh2": {"Vzz_1e21_V_per_m2": 3.81, "asymmetry": 0.0}}}, "structure": {"cell": {"a": 4.595, "c": 22.468}, "sites": [["Mg", "3a", 0, 0, 0], ["Zr", "3b", 0, 0, 0.5], ["Zr", "6c", 0, 0, 0.2553], ["Rh", "6c", 0, 0, 0.1287], ["Rh", "6c", 0, 0, 0.3791]], "relaxed_in": "r²SCAN", "starting_structure": "a calculated one from the Alexandria database"}, "ground_state": {"method": "r²SCAN", "program": "dft", "energy_above_hull_meV_per_atom": 37, "magnetic_order": "none"}, "notes_on_the_results": {"notes": ["At Mg, a coarser mesh of k-points changes the gradient by 6%.", "At Zr1, Zr2, Rh1 and Rh2, a coarser mesh of k-points may change the gradient by up to a quarter, or by 0.04 × 10²¹ V/m² where it is small."]}, "run_times": {"this_property": ["r²SCAN single point with electric field gradients (8 atoms, 2,916 k-points): 9 s on 16 vCPUs (AMD EPYC).", "r²SCAN single point with electric field gradients (8 atoms, 1,372 k-points): 18 s on 4 vCPUs (AMD EPYC).", "Together these used 3.6 vCPU-minutes."]}}